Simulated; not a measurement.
{"formula": "Hf4Ta2C3As3", "space_group": "C2/c", "property": "orbital make-up of the electronic states", "method": {"name": "r²SCAN, with Löwdin's projections of the states", "program": "our DFT code", "known_error": "In our tests on 61 crystals, our DFT code and VASP agreed within 0.05 eV on a centre and 1 point on a share nine times in ten, but another choice of orbitals often changes a share by 10 to 60% of itself, and typically moves a centre by 0.1 eV, or by 0.3 for an early metal's d and 0.7 for a metal's p."}, "notes": ["Our DFT code projects the states on free atoms' orbitals, made orthogonal by Löwdin's method, and our own script averages over energy, so counts and shares are approximate.", "A shell's centre is the mean energy of the middle 80% of its filled states, over all its element's atoms, and its marks are the means around their 10% and 90% points. Its count includes its share of the bonds, so a formally empty shell has one too.", "Energies are from the Fermi level, and states are counted down to −17 eV. A shell may have gaps between its marks, so its centre is a mean and needn't be a level. Weight in a distant band can pull a mark far out, and the centre too.", "Densities of states are of both spins, and are converged to about 5%, except beside narrow peaks and in dips. Those at the Fermi level are averaged over about 0.1 eV, so beside a steep edge they take in its tail.", "The rest of the states lies in shells that aren't named, such as most elements' outer s, or in no orbital, as between the atoms. Most metals' empty p shells aren't projected on, so their neighbours' counts and shares take in part of that weight.", "These states are calculated without spin–orbit coupling, which would split Hf 5d and Ta 5d."], "values": {"filled_shells": {"Hf 5d": {"electrons_per_atom": 3.0, "centre_eV": null, "lower_mark_eV": null, "upper_mark_eV": -0.6}, "Ta 5d": {"electrons_per_atom": 3.8, "centre_eV": -3.33, "lower_mark_eV": null, "upper_mark_eV": -0.6}, "C 2p": {"electrons_per_atom": 3.3, "centre_eV": -3.9, "lower_mark_eV": -5.8, "upper_mark_eV": -2.4}, "As 4s": {"electrons_per_atom": 1.5, "centre_eV": -11.4, "lower_mark_eV": -12.7, "upper_mark_eV": -8.3}, "As 4p": {"electrons_per_atom": 3.7, "centre_eV": -3.38, "lower_mark_eV": -5.8, "upper_mark_eV": -0.9}}, "states_at_the_fermi_level_per_eV_per_atom": 0.25, "mean_states_per_eV_per_atom_in_ranges_from_the_fermi_level": {"−1.5 to 0 eV": 0.4, "−0.3 to 0 eV": 0.33, "0 to 0.3 eV": 0.2, "0 to 1.5 eV": 0.23}, "shares_at_the_fermi_level_percent": {"Hf 5d": 45, "Ta 5d": 30, "As 4p": 14, "C 2p": 6, "As 4s": 1, "the rest": 3}, "states_at_the_fermi_level_per_eV_per_atom_of_its_element": {"Hf 5d": 0.33, "Ta 5d": 0.45, "C 2p": 0.062, "As 4s": 0.011, "As 4p": 0.14}}, "structure": {"cell": {"a": 10.171, "b": 5.879, "c": 12.639, "beta": 105.53}, "sites": [["Hf", "8f", 0.117, 0.0808, 0.1008], ["Hf", "8f", 0.2151, 0.0846, 0.3992], ["Ta", "8f", 0.0536, 0.4156, 0.9077], ["C", "4c", 0.25, 0.25, 0], ["C", "8f", 0.0825, 0.2525, 0.5], ["As", "4e", 0, 0.9047, 0.25], ["As", "8f", 0.1607, 0.4225, 0.2496]], "relaxed_in": "r²SCAN", "starting_structure": "a calculated one from the Open Quantum Materials Database"}, "ground_state": {"method": "r²SCAN", "program": "our DFT code", "energy_above_hull_meV_per_atom": 14, "magnetic_order": "none"}, "notes_on_the_results": {"notes": ["Part of Hf 5d lies far down, among the s bands, which pull its lower mark down to −9.9 eV, and can pull its centre too, which comes out at −3.60 eV, so neither is given as a value.", "Part of Ta 5d lies far down, among the s bands, which pull its lower mark down to −8.7 eV, so that isn't given as a value.", "Within 1.5 eV of the Fermi level the density of states, per eV and atom and averaged over about 0.1 eV, is highest (0.62) at −0.55 eV. It stays above half of that from −1.28 to −0.12 eV. Within 1.5 eV of the Fermi level it is lowest (0.13) at +0.45 eV."]}, "run_times": {"this_property": ["Our DFT code, r²SCAN single point with density of states (24 atoms, 147 k-points, 1,014-point k-mesh for the density of states): 3.6 min on 16 vCPUs (Intel Xeon)."]}}